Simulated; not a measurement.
{"formula": "CdPdH2F8", "space_group": "C2/m", "property": "relaxed structure and formation energy", "method": {"name": "r²SCAN+rVV10", "program": "dft", "known_error": "On molecular and organic crystals with hydrogen in our tests, none with a Hubbard U, it put 14 formation energies 0.1 eV per atom below their measured enthalpies, and made volumes 5% too small, on average. Its competing phases and elements may have used any of our builds. Put on one zero, their energies agreed within 0.13 meV per atom in nine of ten, but about one magnetic run in fifty ended in another state."}, "notes": ["A learned potential took the relaxation's first steps, and DFT finished it. No distortion of lower symmetry was looked for, except any that an order of spins or orbitals brings, so the crystal may be unstable against one.", "The hull is built from a list of measured and predicted phases of these elements, in the same method. Most of those were relaxed by a learned potential and then loosely by DFT, which in a few left the potential's cell as it was.", "In our tests the cohesive energies of 22 transition metals missed by 0.4 eV per atom on average, and a compound carries its elements' errors in proportion.", "A label such as F1 counts that element's sites, in the structure's order.", "Through its 6 F, Cd shares edges with 2 Pd. Through its 6 F, Pd shares edges with 2 Cd.", "Our list of phases has no other structure of this formula, so none was compared.", "In our tests on compounds of Rh, Ir, Pd, Pt or Au with oxygen or a halogen, the gap in r²SCAN+rVV10 was typically 30 to 50% narrower than HSE06's, which may itself be too wide."], "structure": {"cell": {"a": 8.07, "b": 5.546, "c": 6.524, "beta": 93.85}, "sites": [["Cd", "2a", 0, 0, 0], ["Pd", "2c", 0, 0, 0.5], ["H", "4i", 0.2752, 0, 0.7724], ["F", "4i", 0.236, 0, 0.554], ["F", "4i", 0.2755, 0, 0.9245], ["F", "8j", 0.0119, 0.2297, 0.2817]], "relaxed_in": "r²SCAN+rVV10", "before_relaxation": {"source": "a calculated one from the Alexandria database", "space_group": "C2/m", "cell": {"a": 8.153, "b": 6.149, "c": 6.659, "beta": 93.17}, "sites": [["Cd", "2a", 0, 0, 0], ["Pd", "2c", 0, 0, 0.5], ["H", "4i", 0.2705, 0, 0.7684], ["F", "4i", 0.2372, 0, 0.5603], ["F", "4i", 0.2724, 0, 0.9213], ["F", "8j", 0.02, 0.2109, 0.2829]]}}, "values": {"formation_energy_eV_per_atom": -1.77, "energy_above_hull_meV_per_atom": 48, "cohesive_energy_eV_per_atom": 3.23, "band_gap_eV": 2.35, "gap_is_direct": false, "least_direct_gap_eV": 2.55, "density_g_per_cm3": 4.25, "volume_Å3_per_atom": 12.14, "magnetic_order": "none", "dimensions_of_bonding": 1, "is_polar": false, "nearest_neighbours_Å": {"H–F": 0.99, "Pd–F": 1.91, "Cd–F": 2.23}, "neighbours": {"Cd": "6 F (4 at 2.23 and 2 at 2.31 Å)", "Pd": "6 F (2 at 1.91 and 4 at 1.92 Å) [PdF₆ octahedron, angles 83 to 97°]", "H": "1 F at 0.99 Å, facing 1 F at 1.44 Å (F–H···F 167°)", "F1": "1 H at 1.44 Å (bonded to another atom) and 1 Pd at 1.91 Å", "F2": "1 H at 0.99 Å and 1 Cd at 2.31 Å", "F3": "1 Pd at 1.92 Å and 1 Cd at 2.23 Å (Pd–F–Cd 103°)"}, "shortest_distances_of_other_pairs_Å": {"Cd–Pd": 3.26}, "lowest_mixture_of_other_formulas": [{"formula": "CdPdF6", "space_group": "R-3", "share_of_atoms": 0.667, "formation_energy_eV_per_atom": -1.889, "structure_is_from": "the Materials Project"}, {"formula": "HF", "space_group": "Cmc2_1", "share_of_atoms": 0.333, "formation_energy_eV_per_atom": -1.678, "structure_is_from": "our own calculations"}], "energy_above_that_mixture_meV_per_atom": 48}, "notes_on_the_results": {"notes": ["The strongest bonds, judged by their lengths, form chains, and the shortest contact between those is H–F at 2.33 Å. Between atoms other than H it is F–F at 2.69 Å.", "The formation energy is relative to hcp Cd, fcc Pd (ferromagnetic in r²SCAN+rVV10, unlike the real metal; the moments lower that metal by about 10 meV per Pd atom), H₂ molecules and F₂ molecules.", "No moments survive from a start with parallel spins.", "The band gap is indirect, from the zone-boundary point k = (1, 0, 0) to the zone-boundary point k = (0.5, 0.5, −0.5). The least direct gap lies at a point near k = (1, 0.22, −0.5). Here k is in the reciprocal axes of the conventional cell."]}, "run_times": {"relaxation_and_ground_state": ["The learned potential PET-MAD, first guess at the structure, which DFT may not use (12 atoms): 11 s on 4 vCPUs (AMD EPYC).", "r²SCAN+rVV10 single point (12 atoms, 60 k-points, spin-polarised): 26 s on 4 vCPUs (Intel Xeon).", "r²SCAN+rVV10 relaxation, 3 runs (12 atoms): from 5 s (60 k-points, 2 steps) to 9 s (288 k-points, 2 steps) on 16 vCPUs (Intel Xeon), summing to 21 s.", "r²SCAN+rVV10 single point with band energies (12 atoms, 60 k-points, bands at 150 k-points): 5 s on 16 vCPUs (Intel Xeon).", "r²SCAN+rVV10 single point with band energies, 2 runs (12 atoms, 60 k-points): 9 s (bands at 40 k-points) and 12 s (bands at 53 k-points) on 4 vCPUs (Intel Xeon).", "Together these used 11 vCPU-minutes."]}}